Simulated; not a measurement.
{"pair": "Ne–I", "atomic_numbers": [10, 53], "series": ["Short-range repulsion between Ne and another atom", "Short-range repulsion between I and another atom"], "about": "The energy of two neutral atoms as they're pushed together, over that of the separate atoms in the same method. It sets how an ion scatters and slows in plasma etching, sputtering and implantation. Each value is that of the lowest electronic state found with the nuclei at rest. A real collision can be too fast to stay in that state, and can eject electrons, and in a solid the neighbours change the last few eV.", "method": "All-electron calculations in PySCF, spin-unrestricted, with scalar relativity (spin-free X2C), Gaussian nuclei, density fitting and no spin–orbit coupling. The basis is Dyall's uncontracted all-electron triple-zeta one, to which we added even-tempered diffuse functions, and d and f functions in its gaps. It has no counterpoise correction. Of the functionals, r²SCAN is the main one, and only ωB97M-V has a term for dispersion.", "search": "At each distance r²SCAN searched the spins and the numbers of filled σ, π, δ and φ orbitals, in the like double-zeta basis, with real orbitals and the symmetry C2v. It moved one electron at a time, tried the neighbouring distances' configurations and orbitals, and tried opposite spins on the two atoms. The other methods ranked up to twelve of its configurations within 2 eV of its lowest, in that basis. Its own lowest few and each of theirs were then run in the triple-zeta basis, where each method gives its lowest. They all start from r²SCAN's orbitals, so they can miss a state that it puts higher or lacks, as where Hartree–Fock would part the two spins further, or slide into another of the same symmetry. No solution's stability was tested, so one may be a saddle point, and too high. For each free atom, up to eight within 2 eV were run in every method. A d-block atom was also run from every high-spin filling of its s and d orbitals, and of their hybrids. Under about 100 eV, Hartree–Fock then made a like search of its own for the pair, and gives the lower of its two results. MP2 and CCSD(T) weren't run on that search's states.", "correlated_methods": "CCSD(T) is unrestricted MP2 in the triple-zeta basis, plus the difference between CCSD(T) and MP2 in the double-zeta one, without its highest empty orbitals. For the pair it's the lowest over the configurations that are lowest in r²SCAN, ωB97M-V or MP2. A run with an amplitude over 0.6 has broken down, and isn't counted, for the pair or for an atom. CCSD(T) also needs the same Hartree–Fock determinant in both bases. So under 100 eV it isn't given where a jump in the difference between their MP2 correlation energies suggests otherwise, as at about 0.2% of points. MP2 and CCSD(T) correlate the outer 33 of the 63 electrons, and are given only at distances where a gap still lies between those and the rest. In MP2 tests of four heavy pairs that freeze shallow shells, that raised the repulsion by up to 4% at 20 to 110 eV, and by up to 16% at a few eV.", "formulas": "ZBL, Kr–C and Molière aren't calculations of this pair. They're the general screened Coulomb formulas that simulators of sputtering and implantation use, with the last two on Firsov's screening length, as in SDTrimSP's manual (Mutzke et al., report IPP 2019-02).", "numerical_checks": "A sample of 89 pairs was searched again, about twice as widely. Atoms with open d shells are the hardest to search, and there is one such atom in 39 of those pairs, and two in 14. Of the sample's 1845 distances, the second search was over 0.05 eV lower at 5 (at worst by 0.08 eV, for Mg–La at 2.2 Å, or 4% of its energy of 2.11 eV), and the first at 4 (at worst by 0.12 eV, for Br–Zr at 2 Å, or 7.1% of its energy of -1.67 eV). At 24 test geometries of 12 pairs, a much finer grid, exact integrals on the same density, and dropping fewer nearly dependent functions each moved r²SCAN's repulsion by at most 0.004 eV, and at most 0.7%.", "lab_check": "This sort of pair hasn't been checked against measurements, which we have only for pairs of noble gases. Pairs of noble gases missed our check against 26 curves of 14 pairs, which were fitted to the scattering of fast beams between 1954 and 1974, and mostly come from one review (Leonas, Sov. Phys. Usp. 15, 266 (1973)). At the middles of those curves, from 0.4 to 78 eV, r²SCAN's closest approach is off by a mean 5.4% (the mark was 5%, the signed mean is +3.7% and the worst 13%), CCSD(T)'s by 5.4% and the ZBL formula's by 9.7%. In its changes between pairs, of a mean 0.61 Å, r²SCAN is off by 21% (the mark was a third), with the right sign in 219 of the 222 over 0.1 Å.", "free_atoms_in_r²SCAN": {"Ne": {"spin": 0, "highest_filled_level_eV": -13.97}, "I": {"spin": 1, "highest_filled_level_eV": -7.0}}, "energies_eV": [{"distance_Å": 0.2, "r²SCAN": 9509.9, "LDA": 9493.2, "PBE0": 9507.0, "ωB97M-V": 9511.0, "Hartree–Fock": 9521.4, "MP2": 9516.3, "CCSD(T)": 9517.1, "ZBL": 9578.8, "Kr–C": 9323.1, "Molière": 9059.3}, {"distance_Å": 0.25, "r²SCAN": 5859.6, "LDA": 5845.3, "PBE0": 5857.5, "ωB97M-V": 5860.7, "Hartree–Fock": 5869.9, "MP2": 5864.1, "CCSD(T)": 5865.0, "ZBL": 5919.6, "Kr–C": 5799.4, "Molière": 5760.7}, {"distance_Å": 0.3, "r²SCAN": 3885.1, "LDA": 3872.4, "PBE0": 3883.3, "ωB97M-V": 3886.2, "Hartree–Fock": 3894.5, "MP2": 3888.6, "CCSD(T)": 3889.4, "ZBL": 3871.1, "Kr–C": 3817.6, "Molière": 3912.4}, {"distance_Å": 0.35, "r²SCAN": 2712.7, "LDA": 2701.4, "PBE0": 2711.4, "ωB97M-V": 2714.1, "Hartree–Fock": 2722.4, "MP2": 2716.5, "CCSD(T)": 2716.9, "ZBL": 2639.9, "Kr–C": 2615.9, "Molière": 2781.4}, {"distance_Å": 0.4, "r²SCAN": 1937.1, "LDA": 1927.3, "PBE0": 1935.7, "ωB97M-V": 1938.2, "Hartree–Fock": 1943.9, "MP2": 1939.8, "CCSD(T)": 1940.3, "ZBL": 1860.3, "Kr–C": 1848.0, "Molière": 2042.8}, {"distance_Å": 0.45, "r²SCAN": 1399.6, "LDA": 1391.4, "PBE0": 1398.4, "ωB97M-V": 1400.6, "Hartree–Fock": 1405.5, "MP2": 1401.8, "CCSD(T)": 1402.2, "ZBL": 1346.0, "Kr–C": 1337.6, "Molière": 1536.2}, {"distance_Å": 0.5, "r²SCAN": 1030.8, "LDA": 1023.6, "PBE0": 1029.7, "ωB97M-V": 1031.6, "Hartree–Fock": 1036.0, "MP2": 1032.7, "CCSD(T)": 1033.0, "ZBL": 995.3, "Kr–C": 987.9, "Molière": 1175.7}, {"distance_Å": 0.6, "r²SCAN": 595.4, "LDA": 589.7, "PBE0": 594.5, "ωB97M-V": 596.1, "Hartree–Fock": 599.7, "MP2": 596.9, "CCSD(T)": 597.1, "ZBL": 572.9, "Kr–C": 565.8, "Molière": 714.7}, {"distance_Å": 0.7, "r²SCAN": 368.9, "LDA": 364.1, "PBE0": 368.1, "ωB97M-V": 369.5, "Hartree–Fock": 372.7, "MP2": 369.8, "CCSD(T)": 370.2, "ZBL": 347.3, "Kr–C": 341.0, "Molière": 449.5}, {"distance_Å": 0.8, "r²SCAN": 233.9, "LDA": 229.9, "PBE0": 233.5, "ωB97M-V": 234.5, "Hartree–Fock": 237.9, "MP2": 234.5, "CCSD(T)": 235.1, "ZBL": 218.9, "Kr–C": 213.7, "Molière": 289.2}, {"distance_Å": 0.9, "r²SCAN": 146.1, "LDA": 143.1, "PBE0": 145.8, "ωB97M-V": 146.5, "Hartree–Fock": 148.7, "MP2": 146.4, "CCSD(T)": 146.7, "ZBL": 142.1, "Kr–C": 137.9, "Molière": 189.2}, {"distance_Å": 1.0, "r²SCAN": 91.15, "LDA": 88.92, "PBE0": 90.95, "ωB97M-V": 91.53, "Hartree–Fock": 92.85, "MP2": 91.29, "CCSD(T)": 91.5, "ZBL": 94.49, "Kr–C": 91.07, "Molière": 125.4}, {"distance_Å": 1.1, "r²SCAN": 57.74, "LDA": 56.01, "PBE0": 57.62, "ωB97M-V": 58.06, "Hartree–Fock": 58.94, "MP2": 57.83, "CCSD(T)": 57.96, "ZBL": 64.13, "Kr–C": 61.2, "Molière": 83.92}, {"distance_Å": 1.2, "r²SCAN": 37.43, "LDA": 36.02, "PBE0": 37.36, "ωB97M-V": 37.7, "Hartree–Fock": 38.39, "MP2": 37.51, "CCSD(T)": 37.6, "ZBL": 44.31, "Kr–C": 41.71, "Molière": 56.65}, {"distance_Å": 1.3, "r²SCAN": 24.93, "LDA": 23.73, "PBE0": 24.88, "ωB97M-V": 25.14, "Hartree–Fock": 25.77, "MP2": 25.02, "CCSD(T)": 25.08, "ZBL": 31.1, "Kr–C": 28.73, "Molière": 38.51}, {"distance_Å": 1.4, "r²SCAN": 17.04, "LDA": 16.0, "PBE0": 17.01, "ωB97M-V": 17.2, "Hartree–Fock": 17.83, "MP2": 17.15, "CCSD(T)": 17.2, "ZBL": 22.16, "Kr–C": 19.96, "Molière": 26.33}, {"distance_Å": 1.5, "r²SCAN": 11.9, "LDA": 10.99, "PBE0": 11.88, "ωB97M-V": 12.02, "Hartree–Fock": 12.65, "MP2": 12.02, "CCSD(T)": 12.06, "ZBL": 16.0, "Kr–C": 13.97, "Molière": 18.1}, {"distance_Å": 1.6, "r²SCAN": 8.415, "LDA": 7.613, "PBE0": 8.406, "ωB97M-V": 8.508, "Hartree–Fock": 9.126, "MP2": 8.538, "CCSD(T)": 8.583, "ZBL": 11.69, "Kr–C": 9.834, "Molière": 12.5}, {"distance_Å": 1.8, "r²SCAN": 4.253, "LDA": 3.628, "PBE0": 4.257, "ωB97M-V": 4.308, "Hartree–Fock": 4.86, "MP2": 4.368, "CCSD(T)": 4.412, "ZBL": 6.46, "Kr–C": 4.94, "Molière": 6.025}, {"distance_Å": 2.0, "r²SCAN": 2.119, "LDA": 1.65, "PBE0": 2.137, "ωB97M-V": 2.152, "Hartree–Fock": 2.596, "MP2": 2.219, "CCSD(T)": 2.253, "ZBL": 3.71, "Kr–C": 2.518, "Molière": 2.941}, {"distance_Å": 2.2, "r²SCAN": 1.022, "LDA": 0.69, "PBE0": 1.055, "ωB97M-V": 1.047, "Hartree–Fock": 1.375, "MP2": 1.107, "CCSD(T)": 1.13, "ZBL": 2.2, "Kr–C": 1.297, "Molière": 1.45}, {"distance_Å": 2.4, "r²SCAN": 0.472, "LDA": 0.246, "PBE0": 0.51, "ωB97M-V": 0.491, "Hartree–Fock": 0.721, "MP2": 0.538, "CCSD(T)": 0.552, "ZBL": 1.338, "Kr–C": 0.674, "Molière": 0.721}, {"distance_Å": 2.6, "r²SCAN": 0.204, "LDA": 0.053, "PBE0": 0.239, "ωB97M-V": 0.216, "Hartree–Fock": 0.373, "MP2": 0.251, "CCSD(T)": 0.26, "ZBL": 0.831, "Kr–C": 0.353, "Molière": 0.361}, {"distance_Å": 2.8, "r²SCAN": 0.077, "LDA": -0.021, "PBE0": 0.106, "ωB97M-V": 0.085, "Hartree–Fock": 0.191, "MP2": 0.108, "CCSD(T)": 0.115, "ZBL": 0.524, "Kr–C": 0.186, "Molière": 0.182}, {"distance_Å": 3.0, "r²SCAN": 0.021, "LDA": -0.042, "PBE0": 0.043, "ωB97M-V": 0.026, "Hartree–Fock": 0.096, "MP2": 0.04, "CCSD(T)": 0.045, "ZBL": 0.335, "Kr–C": 0.098, "Molière": 0.092}], "closest_approach": {"about": "The turning point of a head-on collision with that energy in the centre-of-mass frame, by interpolating each method's energies.", "values": [{"energy_eV": 1, "distance_Å": {"r²SCAN": 2.206, "LDA": 2.118, "PBE0": 2.215, "ωB97M-V": 2.213, "Hartree–Fock": 2.299, "MP2": 2.229, "CCSD(T)": 2.235, "ZBL": 2.521, "Kr–C": 2.279, "Molière": 2.306}, "formulas'_errors_in_%_of_r²SCAN's_distance": {"ZBL": 14.3, "Kr–C": 3.3, "Molière": 4.5}, "of_the_methods_but_Hartree–Fock": {"spread_in_%_of_r²SCAN's_distance": 5.3, "against_ZBL": "all stop the atoms closer together"}}, {"energy_eV": 3, "distance_Å": {"r²SCAN": 1.901, "LDA": 1.85, "PBE0": 1.902, "ωB97M-V": 1.905, "Hartree–Fock": 1.954, "MP2": 1.911, "CCSD(T)": 1.915, "ZBL": 2.08, "Kr–C": 1.948, "Molière": 1.994}, "formulas'_errors_in_%_of_r²SCAN's_distance": {"ZBL": 9.4, "Kr–C": 2.5, "Molière": 4.9}, "of_the_methods_but_Hartree–Fock": {"spread_in_%_of_r²SCAN's_distance": 3.4, "against_ZBL": "all stop the atoms closer together"}}, {"energy_eV": 10, "distance_Å": {"r²SCAN": 1.55, "LDA": 1.526, "PBE0": 1.55, "ωB97M-V": 1.553, "Hartree–Fock": 1.572, "MP2": 1.554, "CCSD(T)": 1.555, "ZBL": 1.651, "Kr–C": 1.595, "Molière": 1.661}, "formulas'_errors_in_%_of_r²SCAN's_distance": {"ZBL": 6.5, "Kr–C": 2.9, "Molière": 7.1}, "of_the_methods_but_Hartree–Fock": {"spread_in_%_of_r²SCAN's_distance": 1.9, "against_ZBL": "all stop the atoms closer together"}}, {"energy_eV": 30, "distance_Å": {"r²SCAN": 1.254, "LDA": 1.243, "PBE0": 1.253, "ωB97M-V": 1.256, "Hartree–Fock": 1.261, "MP2": 1.254, "CCSD(T)": 1.255, "ZBL": 1.31, "Kr–C": 1.288, "Molière": 1.366}, "formulas'_errors_in_%_of_r²SCAN's_distance": {"ZBL": 4.5, "Kr–C": 2.8, "Molière": 8.9}, "of_the_methods_but_Hartree–Fock": {"spread_in_%_of_r²SCAN's_distance": 1.0, "against_ZBL": "all stop the atoms closer together"}}, {"energy_eV": 100, "distance_Å": {"r²SCAN": 0.98, "LDA": 0.975, "PBE0": 0.98, "ωB97M-V": 0.981, "Hartree–Fock": 0.984, "MP2": 0.98, "CCSD(T)": 0.981, "ZBL": 0.986, "Kr–C": 0.977, "Molière": 1.056}, "formulas'_errors_in_%_of_r²SCAN's_distance": {"ZBL": 0.6, "Kr–C": -0.3, "Molière": 7.7}, "of_the_methods_but_Hartree–Fock": {"spread_in_%_of_r²SCAN's_distance": 0.6, "against_ZBL": "all stop the atoms closer together"}}, {"energy_eV": 300, "distance_Å": {"r²SCAN": 0.745, "LDA": 0.742, "PBE0": 0.745, "ωB97M-V": 0.746, "Hartree–Fock": 0.748, "MP2": 0.746, "CCSD(T)": 0.746, "ZBL": 0.731, "Kr–C": 0.727, "Molière": 0.792}, "formulas'_errors_in_%_of_r²SCAN's_distance": {"ZBL": -1.9, "Kr–C": -2.5, "Molière": 6.2}, "of_the_methods_but_Hartree–Fock": {"spread_in_%_of_r²SCAN's_distance": 0.6, "against_ZBL": "all stop the atoms farther apart"}}, {"energy_eV": 1000, "distance_Å": {"r²SCAN": 0.505, "LDA": 0.504, "PBE0": 0.505, "ωB97M-V": 0.505, "Hartree–Fock": 0.506, "MP2": 0.505, "CCSD(T)": 0.506, "ZBL": 0.4992, "Kr–C": 0.4979, "Molière": 0.532}, "formulas'_errors_in_%_of_r²SCAN's_distance": {"ZBL": -1.2, "Kr–C": -1.4, "Molière": 5.2}, "of_the_methods_but_Hartree–Fock": {"spread_in_%_of_r²SCAN's_distance": 0.3, "against_ZBL": "all stop the atoms farther apart"}}, {"energy_eV": 3000, "distance_Å": {"r²SCAN": 0.3355, "LDA": 0.335, "PBE0": 0.3355, "ωB97M-V": 0.3356, "Hartree–Fock": 0.336, "MP2": 0.3357, "CCSD(T)": 0.3358, "ZBL": 0.3328, "Kr–C": 0.3314, "Molière": 0.3384}, "formulas'_errors_in_%_of_r²SCAN's_distance": {"ZBL": -0.8, "Kr–C": -1.2, "Molière": 0.9}, "of_the_methods_but_Hartree–Fock": {"spread_in_%_of_r²SCAN's_distance": 0.2, "against_ZBL": "all stop the atoms farther apart"}}]}, "momentum_transfer_cross_section": {"about": "The classical scattering integral of 1 − cos θ over the impact area, at that energy in the centre-of-mass frame, by our own quadrature. A calculated curve counts only where it's positive, so the pair's attraction is left out. The nuclear stopping is the energy that the moving atom loses to one at rest, integrated over the impact area, and so is that area times half its loss in a head-on collision. It's for the elements' mean masses, and leaves out electronic stopping.", "values": [{"energy_eV": 100, "area_Å²": {"r²SCAN": 3.49, "LDA": 3.46, "PBE0": 3.49, "ωB97M-V": 3.5, "Hartree–Fock": 3.52, "MP2": 3.5, "CCSD(T)": 3.5, "ZBL": 3.65, "Kr–C": 3.58, "Molière": 4.12}, "formulas'_errors_in_%_of_r²SCAN's_area": {"ZBL": 4.3, "Kr–C": 2.3, "Molière": 18.0}, "nuclear_stopping": {"Ne on I": {"energy_in_the_laboratory_eV": 116, "eV_Å²": {"r²SCAN": 95.9, "ZBL": 100.0}}, "I on Ne": {"energy_in_the_laboratory_eV": 729, "eV_Å²": {"r²SCAN": 603.0, "ZBL": 629.0}}}}, {"energy_eV": 300, "area_Å²": {"r²SCAN": 2.13, "LDA": 2.11, "PBE0": 2.13, "ωB97M-V": 2.13, "Hartree–Fock": 2.15, "MP2": 2.13, "CCSD(T)": 2.13, "ZBL": 2.07, "Kr–C": 2.05, "Molière": 2.43}, "formulas'_errors_in_%_of_r²SCAN's_area": {"ZBL": -2.6, "Kr–C": -3.8, "Molière": 13.9}, "nuclear_stopping": {"Ne on I": {"energy_in_the_laboratory_eV": 348, "eV_Å²": {"r²SCAN": 175.0, "ZBL": 171.0}}, "I on Ne": {"energy_in_the_laboratory_eV": 2187, "eV_Å²": {"r²SCAN": 1100.0, "ZBL": 1070.0}}}}, {"energy_eV": 1000, "area_Å²": {"r²SCAN": 1.05, "LDA": 1.04, "PBE0": 1.04, "ωB97M-V": 1.05, "Hartree–Fock": 1.05, "MP2": 1.05, "CCSD(T)": 1.05, "ZBL": 1.01, "Kr–C": 1.01, "Molière": 1.18}, "formulas'_errors_in_%_of_r²SCAN's_area": {"ZBL": -3.1, "Kr–C": -3.7, "Molière": 12.6}, "nuclear_stopping": {"Ne on I": {"energy_in_the_laboratory_eV": 1159, "eV_Å²": {"r²SCAN": 287.0, "ZBL": 278.0}}, "I on Ne": {"energy_in_the_laboratory_eV": 7289, "eV_Å²": {"r²SCAN": 1800.0, "ZBL": 1750.0}}}}, {"energy_eV": 3000, "area_Å²": {"r²SCAN": 0.489, "LDA": 0.487, "PBE0": 0.489, "ωB97M-V": 0.489, "Hartree–Fock": 0.49, "MP2": 0.489, "CCSD(T)": 0.489, "ZBL": 0.475, "Kr–C": 0.473, "Molière": 0.517}, "formulas'_errors_in_%_of_r²SCAN's_area": {"ZBL": -2.8, "Kr–C": -3.3, "Molière": 5.9}, "nuclear_stopping": {"Ne on I": {"energy_in_the_laboratory_eV": 3477, "eV_Å²": {"r²SCAN": 402.0, "ZBL": 391.0}}, "I on Ne": {"energy_in_the_laboratory_eV": 21866, "eV_Å²": {"r²SCAN": 2530.0, "ZBL": 2460.0}}}}]}, "electronic_states": {"about": "In r²SCAN. The screening is the energy as a share of the bare nuclei's repulsion. The spin is the excess of electrons with one spin over those with the other, or 2S. Where S² is well over S(S + 1), the determinant mixes several spin states, and its spin needn't be the true ground state's. Other methods' spins are given where their lowest configuration's differs. A dipole is positive if the second atom's end is. The next configuration's energy is over the lowest's, and is given only where one that was run lies within 1 eV. It has to differ in its numbers of σ, π, δ or φ electrons, or of doubly filled orbitals.", "values": [{"distance_Å": 0.2, "screening": 0.249, "electrons": "25 σ, 28 π, 10 δ", "spin": 3, "S²": 3.75, "highest_filled_level_eV": -2.69, "dipole_D": 3.75, "spin_in_other_methods": {"LDA": 1}, "next_configuration_eV": 0.5, "starts_tried": 15}, {"distance_Å": 0.25, "screening": 0.192, "electrons": "25 σ, 28 π, 10 δ", "spin": 3, "S²": 3.75, "highest_filled_level_eV": -3.1, "dipole_D": 2.79, "starts_tried": 18}, {"distance_Å": 0.3, "screening": 0.153, "electrons": "26 σ, 28 π, 9 δ", "spin": 1, "S²": 0.75, "highest_filled_level_eV": -3.95, "dipole_D": 3.13, "next_configuration_eV": 0.29, "starts_tried": 12}, {"distance_Å": 0.35, "screening": 0.124, "electrons": "26 σ, 28 π, 9 δ", "spin": 1, "S²": 0.75, "highest_filled_level_eV": -1.46, "dipole_D": 1.52, "starts_tried": 10}, {"distance_Å": 0.4, "screening": 0.102, "electrons": "26 σ, 29 π, 8 δ", "spin": 1, "S²": 0.75, "highest_filled_level_eV": -1.7, "dipole_D": -1.5, "next_configuration_eV": 0.11, "starts_tried": 8}, {"distance_Å": 0.45, "screening": 0.0825, "electrons": "26 σ, 29 π, 8 δ", "spin": 1, "S²": 0.75, "highest_filled_level_eV": -1.88, "dipole_D": -0.96, "next_configuration_eV": 0.15, "starts_tried": 8}, {"distance_Å": 0.5, "screening": 0.0675, "electrons": "27 σ, 28 π, 8 δ", "spin": 1, "S²": 0.76, "highest_filled_level_eV": -2.36, "dipole_D": 0.48, "next_configuration_eV": 0.11, "starts_tried": 8}, {"distance_Å": 0.6, "screening": 0.0468, "electrons": "27 σ, 28 π, 8 δ", "spin": 1, "S²": 0.76, "highest_filled_level_eV": -3.17, "dipole_D": 2.01, "starts_tried": 6}, {"distance_Å": 0.7, "screening": 0.0338, "electrons": "27 σ, 28 π, 8 δ", "spin": 1, "S²": 0.75, "highest_filled_level_eV": -3.87, "dipole_D": 1.36, "starts_tried": 6}, {"distance_Å": 0.8, "screening": 0.0245, "electrons": "27 σ, 28 π, 8 δ", "spin": 1, "S²": 0.76, "highest_filled_level_eV": -4.04, "dipole_D": 0.45, "starts_tried": 6}, {"distance_Å": 0.9, "screening": 0.0172, "electrons": "27 σ, 28 π, 8 δ", "spin": 1, "S²": 0.76, "highest_filled_level_eV": -3.93, "dipole_D": -0.31, "starts_tried": 6}, {"distance_Å": 1.0, "screening": 0.0119, "electrons": "27 σ, 28 π, 8 δ", "spin": 1, "S²": 0.76, "highest_filled_level_eV": -3.89, "dipole_D": -1.14, "starts_tried": 5}, {"distance_Å": 1.1, "screening": 0.00832, "electrons": "27 σ, 28 π, 8 δ", "spin": 1, "S²": 0.76, "highest_filled_level_eV": -3.86, "dipole_D": -1.74, "starts_tried": 5}, {"distance_Å": 1.2, "screening": 0.00589, "electrons": "27 σ, 28 π, 8 δ", "spin": 1, "S²": 0.76, "highest_filled_level_eV": -3.84, "dipole_D": -2.15, "starts_tried": 6}, {"distance_Å": 1.3, "screening": 0.00425, "electrons": "27 σ, 28 π, 8 δ", "spin": 1, "S²": 0.75, "highest_filled_level_eV": -3.86, "dipole_D": -2.5, "starts_tried": 5}, {"distance_Å": 1.4, "screening": 0.00313, "electrons": "27 σ, 28 π, 8 δ", "spin": 1, "S²": 0.75, "highest_filled_level_eV": -3.95, "dipole_D": -2.81, "starts_tried": 5}, {"distance_Å": 1.5, "screening": 0.00234, "electrons": "27 σ, 28 π, 8 δ", "spin": 1, "S²": 0.75, "highest_filled_level_eV": -4.17, "dipole_D": -2.99, "starts_tried": 6}, {"distance_Å": 1.6, "screening": 0.00176, "electrons": "27 σ, 28 π, 8 δ", "spin": 1, "S²": 0.75, "highest_filled_level_eV": -4.53, "dipole_D": -2.94, "starts_tried": 6}, {"distance_Å": 1.8, "screening": 0.001, "electrons": "27 σ, 28 π, 8 δ", "spin": 1, "S²": 0.75, "highest_filled_level_eV": -5.51, "dipole_D": -2.42, "starts_tried": 6}, {"distance_Å": 2.0, "screening": 0.000555, "electrons": "27 σ, 28 π, 8 δ", "spin": 1, "S²": 0.75, "highest_filled_level_eV": -6.49, "dipole_D": -1.77, "starts_tried": 6}, {"distance_Å": 2.2, "screening": 0.000295, "electrons": "27 σ, 28 π, 8 δ", "spin": 1, "S²": 0.75, "highest_filled_level_eV": -6.7, "dipole_D": -1.22, "next_configuration_eV": 0.9, "starts_tried": 6}, {"distance_Å": 2.4, "screening": 0.000148, "electrons": "27 σ, 28 π, 8 δ", "spin": 1, "S²": 0.76, "highest_filled_level_eV": -6.8, "dipole_D": -0.81, "next_configuration_eV": 0.53, "starts_tried": 6}, {"distance_Å": 2.6, "screening": 6.94e-05, "electrons": "27 σ, 28 π, 8 δ", "spin": 1, "S²": 0.76, "highest_filled_level_eV": -6.87, "dipole_D": -0.53, "next_configuration_eV": 0.31, "starts_tried": 6}, {"distance_Å": 2.8, "screening": 2.83e-05, "electrons": "27 σ, 28 π, 8 δ", "spin": 1, "S²": 0.76, "highest_filled_level_eV": -6.92, "dipole_D": -0.33, "next_configuration_eV": 0.17, "starts_tried": 6}, {"distance_Å": 3.0, "screening": 8.14e-06, "electrons": "27 σ, 28 π, 8 δ", "spin": 1, "S²": 0.76, "highest_filled_level_eV": -6.95, "dipole_D": -0.2, "next_configuration_eV": 0.09, "starts_tried": 6}]}, "convergence_with_the_basis": [{"distance_Å": 0.35, "r²SCAN_eV": {"double_zeta": 2744.7, "triple_zeta": 2712.7, "quadruple_zeta": 2707.1}, "triple_over_quadruple_in_%": 0.2}, {"distance_Å": 0.7, "r²SCAN_eV": {"double_zeta": 374.5, "triple_zeta": 368.9, "quadruple_zeta": 368.1}, "triple_over_quadruple_in_%": 0.2}, {"distance_Å": 1.3, "r²SCAN_eV": {"double_zeta": 25.33, "triple_zeta": 24.93, "quadruple_zeta": 24.87}, "triple_over_quadruple_in_%": 0.3}, {"distance_Å": 2.0, "r²SCAN_eV": {"double_zeta": 2.141, "triple_zeta": 2.119, "quadruple_zeta": 2.111}, "triple_over_quadruple_in_%": 0.4}], "against_VASP": {"about": "How close VASP's PAW files can come. These are other runs than those above: r²SCAN without spin and with Fermi smearing of 0.3 eV, for the pair and its atoms, so that both codes treat spin and occupations alike. The values are free energies. VASP had its PBE-made files, a cubic box of 11 Å and the stated cutoff. Its error is against PySCF with all electrons, and includes those of its frozen cores, its overlapping spheres, its cutoff and its box, and that of PySCF's basis. The box's reached 3.5% in tests with Cs, at 3 eV. VASP's error is given as a percentage only where the all-electron repulsion is over 3 eV. A null is a run that didn't converge or finish, as VASP's may not where its spheres overlap far.", "values": [{"distance_Å": 0.8, "all_electrons_eV": 234.3, "VASP_eV": {"Ne and I at 400 eV": 117.3, "Ne_GW and I_sv_GW at 900 eV": 249.1}, "error_in_%": {"Ne and I at 400 eV": -50.0, "Ne_GW and I_sv_GW at 900 eV": 6.3}}, {"distance_Å": 0.9, "all_electrons_eV": 146.4, "VASP_eV": {"Ne and I at 400 eV": 74.11, "Ne_GW and I_sv_GW at 900 eV": 148.0}, "error_in_%": {"Ne and I at 400 eV": -49.4, "Ne_GW and I_sv_GW at 900 eV": 1.1}}, {"distance_Å": 1.0, "all_electrons_eV": 91.47, "VASP_eV": {"Ne and I at 400 eV": 50.34, "Ne_GW and I_sv_GW at 900 eV": 91.96}, "error_in_%": {"Ne and I at 400 eV": -45.0, "Ne_GW and I_sv_GW at 900 eV": 0.5}}, {"distance_Å": 1.1, "all_electrons_eV": 58.05, "VASP_eV": {"Ne and I at 400 eV": 36.76, "Ne_GW and I_sv_GW at 900 eV": 58.86}, "error_in_%": {"Ne and I at 400 eV": -36.7, "Ne_GW and I_sv_GW at 900 eV": 1.4}}, {"distance_Å": 1.2, "all_electrons_eV": 37.75, "VASP_eV": {"Ne and I at 400 eV": 27.98, "Ne_GW and I_sv_GW at 900 eV": 38.36}, "error_in_%": {"Ne and I at 400 eV": -25.9, "Ne_GW and I_sv_GW at 900 eV": 1.6}}, {"distance_Å": 1.3, "all_electrons_eV": 25.25, "VASP_eV": {"Ne and I at 400 eV": 21.43, "Ne_GW and I_sv_GW at 900 eV": 25.54}, "error_in_%": {"Ne and I at 400 eV": -15.1, "Ne_GW and I_sv_GW at 900 eV": 1.2}}, {"distance_Å": 1.4, "all_electrons_eV": 17.37, "VASP_eV": {"Ne and I at 400 eV": 16.13, "Ne_GW and I_sv_GW at 900 eV": 17.49}, "error_in_%": {"Ne and I at 400 eV": -7.1, "Ne_GW and I_sv_GW at 900 eV": 0.7}}, {"distance_Å": 1.5, "all_electrons_eV": 12.24, "VASP_eV": {"Ne and I at 400 eV": 11.9, "Ne_GW and I_sv_GW at 900 eV": 12.29}, "error_in_%": {"Ne and I at 400 eV": -2.8, "Ne_GW and I_sv_GW at 900 eV": 0.4}}, {"distance_Å": 1.6, "all_electrons_eV": 8.778, "VASP_eV": {"Ne and I at 400 eV": 8.671, "Ne_GW and I_sv_GW at 900 eV": 8.804}, "error_in_%": {"Ne and I at 400 eV": -1.2, "Ne_GW and I_sv_GW at 900 eV": 0.3}}, {"distance_Å": 1.8, "all_electrons_eV": 4.659, "VASP_eV": {"Ne and I at 400 eV": 4.623, "Ne_GW and I_sv_GW at 900 eV": 4.664}, "error_in_%": {"Ne and I at 400 eV": -0.8, "Ne_GW and I_sv_GW at 900 eV": 0.1}}, {"distance_Å": 2.0, "all_electrons_eV": 2.543, "VASP_eV": {"Ne and I at 400 eV": 2.524, "Ne_GW and I_sv_GW at 900 eV": 2.543}}]}, "run_times": ["a free atom's levels in PySCF, in r²SCAN and then Hartree–Fock, to choose its frozen core, 2 runs (1 atoms): 2 to 10 s each on 16 vCPUs (AMD EPYC).", "all-electron runs of a free atom in PySCF: a search of its configurations in r²SCAN, and then LDA, PBE0, ωB97M-V, Hartree–Fock, MP2 and CCSD(T), 2 runs (1 atoms): 15 to 36 s each on 16 vCPUs (AMD EPYC, Intel Xeon).", "all-electron runs of the pair at each distance in PySCF: a search of its configurations in r²SCAN, and then LDA, PBE0, ωB97M-V, Hartree–Fock, MP2 and CCSD(T) (2 atoms): 2,296 s on 32 vCPUs (AMD EPYC).", "a search of the pair's configurations, in all-electron Hartree–Fock in PySCF (2 atoms): 194 s on 16 vCPUs (Intel Xeon).", "all-electron r²SCAN single points without spin in PySCF, of the pair and its atoms (2 atoms): 58 s on 16 vCPUs (AMD EPYC)."]}